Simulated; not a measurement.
{"formula": "HfRhCuGa", "space_group": "F-43m", "property": "optical response and colour of a metal", "method": {"name": "r²SCAN", "program": "dft", "known_error": "In our tests on 21 metals, its reflectance near 633 nm missed the measured one by 4 percentage points in the median, but by 19 to 28 in copper, TiN and AuAl₂, and in an earlier test by 38 in VN."}, "notes": ["The spectrum is that of independent particles, without local fields or spin–orbit coupling. The free electrons' damping isn't calculated, but taken as 0.1 eV. The transitions between bands are smeared by 0.1 eV, and their lifetimes, which would smooth peaks and dips, are left out.", "A reflectance is a flat surface's at normal incidence, and the colour is that of its mirror reflection in daylight. They and ε are means over polarisations. The film is free-standing and has that mean ε, and the sunlight is AM1.5G. The sphere is far smaller than the wavelength, and a value for a range is a mean over photon energy. The dip is the lowest clear local minimum from 390 to 750 nm, and its place is only rough.", "r²SCAN puts the filled d bands of Cu too high, so any transitions from them begin too low, in a true metal by some tenths of an eV.", "The lowest plasmon is taken as the first energy at which ε₁ rises through zero with an ε₂ under 2, or under 5 if that zero is sharp. The strongest peak of energy loss can lie far higher. Over 8 eV ε₁ often grazes zero, so the plasmon can be many eV wide, and another zero could have counted. Its energy hasn't been tested against measurement."], "structure": {"cell": {"a": 6.226}, "sites": [["Hf", "4a", 0, 0, 0], ["Rh", "4c", 0.25, 0.25, 0.25], ["Cu", "4d", 0.75, 0.75, 0.75], ["Ga", "4b", 0.5, 0.5, 0.5]], "relaxed_in": "r²SCAN", "starting_structure": "a calculated one from the Open Quantum Materials Database"}, "values": {"unscreened_plasma_energy_of_free_electrons_eV": 4.48, "lowest_plasmon_eV": 14.45, "interband_onset_eV": null, "reflectance_percent": {"450 nm": 45, "550 nm": 34, "633 nm": 43, "650 nm": 45}, "permittivity_at_633_nm": {"ε1": 0.93, "ε2": 12}, "dip_in_reflectance": {"wavelength_nm": 550, "reflectance_percent": 34}, "interband_ε2": {"0.5 eV": 39, "0.75 eV": 14, "1 eV": 5.1, "1.25 eV": 34, "1.5 eV": 27, "2 eV": 11, "3 eV": 23, "5 eV": 16}, "colour_CIELAB": {"L*": 67, "a*": 10, "b*": -10, "C*": 14}, "sunlight_absorbed_by_an_opaque_piece_percent": 48, "daylight_through_a_10_nm_film_percent": 40, "absorption_of_a_small_sphere_in_water_um2_per_um3": {"400 to 700 nm": 12, "700 to 1350 nm": 6.2}, "mean_interband_ε2_from_800_to_2500_nm": 22}, "ground_state": {"method": "r²SCAN", "program": "dft", "energy_above_hull_meV_per_atom": 97, "magnetic_order": "none"}, "notes_on_the_results": {"notes": ["The mean ε₁ first rises through zero at 0.98 eV, but with an ε₂ of 7.4 that is too damped to count as a plasmon. The lowest zero that is sharp, or has little loss, is the plasmon at 14.45 eV.", "Up to 8 eV, the mean ε₂ of the transitions between bands has local peaks of 44 at 1.4 eV, 24 at 3.0 eV and 16 at 5.1 eV. It is already over 1 at 0.3 eV, the lowest energy that is looked at, so no onset is given. A clear window, in which it stays under 1 just above the plasmon, is looked for only where the plasmon lies under 5 eV.", "Between 0.5 and 5 eV, a small sphere of it in water absorbs with its most prominent peak at 0.96 eV, where its cross-section for each volume is 13 μm² per μm³ and ε is −2.2 + 7.8i. By 5 eV that cross-section has risen further, to 30. The sphere's plasmon needs ε₁ near −3.5 and a small ε₂."]}, "run_times": {"this_property": ["r²SCAN single point with independent-particle optics (4 atoms, 1,024 k-points, 68 bands, k·p interpolation between the k-points): 23 s on 4 vCPUs (AMD EPYC)."]}}